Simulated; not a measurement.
{"formula": "Pd9In2Sb", "space_group": "P4/mmm", "property": "optical response and colour of a metal", "method": {"name": "r²SCAN", "program": "dft", "known_error": "In our tests on 21 metals, its reflectance near 633 nm missed the measured one by 4 percentage points in the median, but by 19 to 28 in copper, TiN and AuAl₂, and in an earlier test by 38 in VN."}, "notes": ["The spectrum is that of independent particles, without local fields or spin–orbit coupling. The free electrons' damping isn't calculated, but taken as 0.1 eV. The transitions between bands are smeared by 0.1 eV, and their lifetimes, which would smooth peaks and dips, are left out.", "A reflectance is a flat surface's at normal incidence, and the colour is that of its mirror reflection in daylight. They and ε are means over polarisations. The film is free-standing and has that mean ε, and the sunlight is AM1.5G. The sphere is far smaller than the wavelength, and a value for a range is a mean over photon energy.", "The lowest plasmon is taken as the first energy at which ε₁ rises through zero with an ε₂ under 2, or under 5 if that zero is sharp."], "structure": {"cell": {"a": 3.994, "c": 12.069}, "sites": [["Pd", "1a", 0, 0, 0], ["Pd", "2e", 0, 0.5, 0.5], ["Pd", "2g", 0, 0, 0.3312], ["Pd", "4i", 0, 0.5, 0.1653], ["In", "2h", 0.5, 0.5, 0.3357], ["Sb", "1c", 0.5, 0.5, 0]], "relaxed_in": "r²SCAN", "starting_structure": "a calculated one from the Alexandria database"}, "values": {"unscreened_plasma_energy_of_free_electrons_eV": 3.58, "least_unscreened_plasma_energy_over_polarisations_eV": 3.32, "polarisation_of_plasmon_and_onset": "across c", "lowest_plasmon_eV": null, "interband_onset_eV": null, "reflectance_percent": {"450 nm": 62, "550 nm": 65, "633 nm": 65, "650 nm": 66}, "permittivity_at_633_nm": {"ε1": -9.0, "ε2": 28}, "interband_ε2": {"0.5 eV": 45, "0.75 eV": 38, "1 eV": 41, "1.25 eV": 42, "1.5 eV": 43, "2 eV": 27, "3 eV": 12, "5 eV": 5.4}, "plasmonic_quality_−ε1/ε2_at_633_nm": 0.32, "colour_CIELAB": {"L*": 84, "a*": 0, "b*": 2, "C*": 2}, "sunlight_absorbed_by_an_opaque_piece_percent": 36, "daylight_through_a_10_nm_film_percent": 18, "width_of_hyperbolic_range_eV": 0.0, "absorption_of_a_small_sphere_in_water_um2_per_um3": {"400 to 700 nm": 14, "700 to 1350 nm": 3.2}, "mean_interband_ε2_from_800_to_2500_nm": 42}, "ground_state": {"method": "r²SCAN", "program": "dft", "energy_above_hull_meV_per_atom": 15, "magnetic_order": "none"}, "notes_on_the_results": {"notes": ["The free electrons' plasma energy is 3.58 eV (3.7 across c and 3.3 along c). The plasmon is given for light polarised across c, where the crystal conducts best. That polarisation's ε₁ first rises through zero at 0.62 eV, but with an ε₂ of 48 that is too damped to count as a plasmon. That polarisation has no plasmon up to 24 eV.", "Up to 8 eV, the mean ε₂ of the transitions between bands has a local peak of 46 at 1.4 eV. For light polarised across c, the ε₂ of the transitions between bands is already over 1 at 0.3 eV, the lowest energy that is looked at, so no onset is given.", "At 633 nm, depending on the polarisation, it reflects 64% across c and 67% along c, a contrast of 3 points.", "The absorption of a small sphere of it in water has no strong, clear peak between 0.5 and 5 eV, but rises to 84 μm² per μm³ by 5 eV. The sphere's plasmon needs ε₁ near −3.5 and a small ε₂.", "From 1.44 eV to 1.66 eV, ε₁ is negative for one polarisation and positive for another, and that is the widest of several such stretches. But to count as hyperbolic it has to be larger in size than ε₂ in both, and no such range is 0.05 eV wide. Within that stretch it comes nearest at 1.59 eV, where ε is −5.2 + 40i across c and 6.7 + 47i along c."]}, "run_times": {"this_property": ["r²SCAN single point with independent-particle optics (12 atoms, 324 k-points, 162-point k-mesh for the optics, 206 bands, k·p interpolation between the k-points): 3.5 min on 4 vCPUs (AMD EPYC)."]}}